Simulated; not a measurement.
{"formula": "Y4N2Te3", "space_group": "P2_1/c", "property": "surface energy and band edges", "of": {"face": "(0 0 1)", "termination": "Te, with 2 Te at 0.34 Å beneath it as cut"}, "method": {"name": "r²SCAN+rVV10 on a slab, with HSE06 for the band edges that are marked so", "program": "dft", "known_error": "In our tests on ten faces, ionisation energies were on average 0.4 eV off in HSE06 and 0.8 in r²SCAN, and up to 1.1 and 1.7 too low (MgO), and seven faces' affinities 0.3 and 0.4 eV off on average, and up to 0.9 and 1.2; the surface energy is untested."}, "notes": ["The slab is bare and stoichiometric. A learned potential (PET-OMat) chose its cut and starting positions, from which r²SCAN+rVV10 relaxed it, with its middle held. A reconstruction may have been missed.", "The values leave out spin–orbit coupling.", "The remaining notes are on the crystal's structure and ground state.", "The gap in r²SCAN+rVV10 is typically 20 to 30% too narrow, by our tests."], "caution": "Some of these results are doubtful; see the notes after them.", "values": {"surface_energy_J_per_m2": 0.73, "ionisation_energy_eV": 5.37, "electron_affinity_eV": 3.49, "ionisation_energy_hse06_eV": 5.58, "electron_affinity_hse06_eV": 3.28, "gap_at_face_eV": 1.88, "tensile_surface_stress_averaged_over_directions_N_per_m": 0.5, "outer_atoms_move_out_from_slab_middle_A": {"Te": 0.71}}, "structure": {"cell": {"a": 7.21, "b": 11.697, "c": 13.016, "beta": 122.13}, "sites": [["Y", "4e", 0.0608, 0.1586, 0.3876], ["Y", "4e", 0.1348, 0.105, 0.1653], ["Y", "4e", 0.2263, 0.6389, 0.8595], ["Y", "4e", 0.2952, 0.0834, 0.814], ["N", "4e", 0.0195, 0.0122, 0.2698], ["N", "4e", 0.0853, 0.2392, 0.7457], ["Te", "4e", 0.2218, 0.6519, 0.6018], ["Te", "4e", 0.3539, 0.5182, 0.103], ["Te", "4e", 0.4445, 0.1632, 0.0716]], "relaxed_in": "r²SCAN+rVV10", "starting_structure": "a guess, made by putting other elements into another crystal's structure, and relaxing or resizing it with learned potentials", "slab": {"atoms": 72, "thickness_A": 22.0, "surface_cell": {"a": 7.21, "b": 11.7, "gamma": 90.0}}}, "ground_state": {"method": "r²SCAN+rVV10", "program": "dft", "energy_above_hull_meV_per_atom": 1, "magnetic_order": "none"}, "notes_on_the_results": {"notes": ["Relaxing moves Te atoms by up to 1.5 Å, so the values are of a face that has rearranged, and may no longer end as it was cut.", "The surface stress isn't converged with thickness: a thinner slab gives 0.7 N/m.", "The cut breaks 11.9 Y–Te (3.07 to 3.27 Å) bonds per nm², besides 2.4 Y–Te (4.01 Å) contacts, for the two new faces together."]}, "run_times": {"this_property": ["The learned potential PET-OMat, first guess at the structure, which DFT may not use (36 atoms): 10 s on 4 vCPUs (AMD EPYC).", "The learned potential PET-OMat, screening and relaxations of candidate slabs, 4 runs: from 88 s (at most 128 atoms, 1 face) to 9.6 min (at most 128 atoms, 12 faces) on 16 vCPUs, summing to 17 min.", "r²SCAN+rVV10 relaxation in a fixed cell, 6 runs (cell with vacuum): from 18 s (36 atoms, 6 k-points, 6 steps) to 3.0 min (108 atoms, 4 k-points, 7 steps) on 16 vCPUs, summing to 9.6 min.", "r²SCAN+rVV10 single point, 11 runs: from 7 s (36 atoms, 4 k-points, cell with vacuum) to 82 s (72 atoms, 6 k-points, cell with vacuum) on 16 vCPUs, summing to 4.8 min.", "r²SCAN+rVV10 single point with band energies, 5 runs: from 7 s (36 atoms, 12 k-points, bands at 1 k-point) to 6.5 min (108 atoms, 4 k-points, bands at 12 k-points, cell with vacuum) on 16 vCPUs, summing to 14 min.", "HSE06 single point with band energies (36 atoms, 6 k-points, bands at 3 k-points): 63 s on 32 vCPUs (Intel Xeon).", "HSE06 single point, 2 runs (cell with vacuum): 50 s (36 atoms, 4 k-points) and 4.3 min (72 atoms, 2 k-points) on 16 vCPUs.", "Together these used 14 vCPU-hours.", "These runs were for 3 cuts of its faces together."]}}